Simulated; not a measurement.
{"formula": "SnO", "space_group": "P2_12_12_1", "property": "orbital make-up of the electronic states", "method": {"name": "r²SCAN, with Löwdin's projections of the states", "program": "our DFT code", "known_error": "In our tests on 61 crystals, our DFT code and VASP agreed within 0.05 eV on a centre and 1 point on a share nine times in ten, but another choice of orbitals often changes a share by 10 to 60% of itself, and typically moves a centre by 0.1 eV, or by 0.3 for an early metal's d and 0.7 for a metal's p."}, "notes": ["Our DFT code projects the states on free atoms' orbitals, made orthogonal by Löwdin's method, and our own script averages over energy, so counts and shares are approximate.", "A shell's centre is the mean energy of the middle 80% of its filled states, over all its element's atoms, and its marks are the means around their 10% and 90% points. Its count includes its share of the bonds, so a formally empty shell has one too.", "What a shell has below the lowest energy that is counted, as in the 2s bands of N, O and F, is left out, so its count can be short.", "Energies are from the valence-band top, and states are counted down to −12 eV, or −17 for Sn 5s. A shell may have gaps between its marks, so its centre is a mean and needn't be a level. Weight in a distant band can pull a mark far out, and the centre too.", "The shares of the highest filled and the lowest empty state are means over any states that are degenerate with them. Those within 0.3 eV can differ, since a flatter band nearby can outweigh that state.", "The rest of the states lies in shells that aren't named, such as most elements' outer s, or in no orbital, as between the atoms.", "These states are calculated without spin–orbit coupling, which would split Sn 5p."], "caution": "The crystal's structure or ground state is in some doubt; see the notes after the results.", "structure": {"cell": {"a": 4.979, "b": 5.519, "c": 11.438}, "sites": [["Sn", "4a", 0.148, 0.0026, 0.4841], ["Sn", "4a", 0.2106, 0.6855, 0.7511], ["O", "4a", 0.0111, 0.0465, 0.3088], ["O", "4a", 0.1931, 0.6537, 0.9376]], "relaxed_in": "r²SCAN", "starting_structure": "a calculated one from the Alexandria database"}, "values": {"filled_shells": {"Sn 5s": {"electrons_per_atom": 1.5, "centre_eV": -5.25, "lower_mark_eV": -8.5, "upper_mark_eV": -1.0}, "Sn 5p": {"electrons_per_atom": 1.3, "centre_eV": -3.79, "lower_mark_eV": -6.5, "upper_mark_eV": -1.1}, "O 2p": {"electrons_per_atom": 5.0, "centre_eV": -4.37, "lower_mark_eV": -7.6, "upper_mark_eV": -2.1}}, "shares_within_0.3_eV_of_the_valence_band_top_percent": {"Sn 5s": 45, "Sn 5p": 28, "O 2p": 25, "the rest": 3}, "shares_within_0.3_eV_of_the_conduction_band_bottom_percent": {"Sn 5p": 78, "O 2p": 8, "Sn 5s": 2, "the rest": 12}, "shares_of_the_highest_filled_state_percent": {"Sn 5s": 50, "O 2p": 25, "Sn 5p": 21, "the rest": 3}, "shares_of_the_lowest_empty_state_percent": {"Sn 5p": 81, "O 2p": 6, "the rest": 13}}, "ground_state": {"method": "r²SCAN", "program": "our DFT code", "energy_above_hull_meV_per_atom": 111, "magnetic_order": "none"}, "notes_on_the_results": {"notes": ["The remaining notes are on the crystal's structure and ground state.", "Another structure of this formula, a measured one (COD 1100021) in space group P4/nmm, lies 71 meV per atom below the crystal.", "At its size, the gap in r²SCAN is typically 20 to 40% too narrow, by our tests, and can be under half the real one."]}, "run_times": {"this_property": ["Our DFT code, r²SCAN single point with density of states (16 atoms, 108 k-points, 550-point k-mesh for the density of states): 51 s on 16 vCPUs (AMD EPYC)."]}}